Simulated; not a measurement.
{"formula": "Sc2Ag3Sn3", "space_group": "Pmmm", "property": "electric field gradients and quadrupole couplings", "method": {"name": "r²SCAN", "program": "dft", "known_error": "In our tests on 74 crystals, 83 quadrupole couplings of various elements lay typically 10% from the measured ones, and within 25% four times in five, though small ones can be far off."}, "notes": ["The gradients are for atoms at rest. Vzz is the tensor's principal value of largest size. A coupling is the size of eQVzz/h, for the isotope's tabulated quadrupole moment Q (Stone, IAEA, INDC(NDS)-0833, 2021). A site's number counts its element's sites in the structure's order.", "Spin–orbit coupling is left out, which can move the gradients at and beside Sn. In our tests it moved some heavy elements' by next to nothing, and Bi's in Bi₂Se₃ by over half.", "The remaining notes are on the crystal's structure and ground state.", "r²SCAN puts grey tin, the reference for Sn, about 0.1 eV per atom too far below white tin, the metal (against the real difference in Mehl et al., arXiv:2010.07168). So a metal's formation energy can be about 0.1 eV too high for each Sn atom, as our fit to measured intermetallics also finds, with a wide scatter. That changes its energy above the hull only where elemental Sn is a competing phase."], "structure": {"cell": {"a": 4.356, "b": 4.563, "c": 8.323}, "sites": [["Sc", "2q", 0, 0, 0.2528], ["Ag", "1e", 0, 0.5, 0], ["Ag", "2t", 0.5, 0.5, 0.2362], ["Sn", "1b", 0.5, 0, 0], ["Sn", "1d", 0.5, 0, 0.5], ["Sn", "1g", 0, 0.5, 0.5]], "relaxed_in": "r²SCAN", "starting_structure": "a calculated one from the Alexandria database"}, "values": {"sites": {"Sc": {"Vzz_1e21_V_per_m2": 0.88, "asymmetry": 0.12, "Vzz_axis": "along b", "isotope": "45Sc", "quadrupole_coupling_size_MHz": 4.68, "highest_NQR_line_MHz": 1.0}, "Ag1": {"Vzz_1e21_V_per_m2": 0.72, "asymmetry": 0.1}, "Ag2": {"Vzz_1e21_V_per_m2": 1.91, "asymmetry": 0.21}, "Sn1": {"Vzz_1e21_V_per_m2": 19.2, "asymmetry": 0.07}, "Sn2": {"Vzz_1e21_V_per_m2": 24.6, "asymmetry": 0.58}, "Sn3": {"Vzz_1e21_V_per_m2": 18.6, "asymmetry": 0.37}}}, "ground_state": {"method": "r²SCAN", "program": "dft", "energy_above_hull_meV_per_atom": 57, "magnetic_order": "none"}, "notes_on_the_results": {"notes": ["At Ag1, Ag2, Sn1, Sn2 and Sn3, a coarser mesh of k-points may change the gradient by up to a quarter, or by 0.04 × 10²¹ V/m² where it is small."]}, "run_times": {"this_property": ["r²SCAN single point with electric field gradients, 2 runs (8 atoms): 11 s (1,188 k-points) and 25 s (2,366 k-points) on 16 vCPUs (AMD EPYC)."]}}